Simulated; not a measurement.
{"formula": "Sc3MnFe8", "space_group": "R3m", "property": "orbital make-up of the electronic states", "method": {"name": "r²SCAN, with Löwdin's projections of the states", "program": "our DFT code", "known_error": "In our tests on 61 crystals, our DFT code and VASP agreed within 0.05 eV on a centre and 1 point on a share nine times in ten, but another choice of orbitals often changes a share by 10 to 60% of itself, and typically moves a centre by 0.1 eV, or by 0.3 for an early metal's d and 0.7 for a metal's p."}, "notes": ["Our DFT code projects the states on free atoms' orbitals, made orthogonal by Löwdin's method, and our own script averages over energy, so counts and shares are approximate.", "A shell's centre is the mean energy of the middle 80% of its filled states, over all its element's atoms, and its marks are the means around their 10% and 90% points. Its count includes its share of the bonds, so a formally empty shell has one too.", "Energies are from the Fermi level, and states are counted down to −12 eV, or −17 for Sc 3d. A shell may have gaps between its marks, so its centre is a mean and needn't be a level. Weight in a distant band can pull a mark far out, and the centre too.", "Densities of states are of both spins, and are converged to about 5%, except beside narrow peaks and in dips. Those at the Fermi level are averaged over about 0.1 eV, so beside a steep edge they take in its tail.", "The rest of the states lies in shells that aren't named, such as most elements' outer s, or in no orbital, as between the atoms. Most metals' empty p shells aren't projected on, so their neighbours' counts and shares take in part of that weight.", "The d shell of Sc is wide enough to take in part of the neighbours' states, so its weight in the filled states and at the Fermi level can be too high.", "The remaining notes are on the crystal's structure and ground state.", "r²SCAN puts the magnetic metals Cr, Fe and Co too low in energy beside many of their compounds, so one that has been made can seem unstable, most of all where that element is among its competing phases.", "r²SCAN can give a metal moments that are too large, or that the real one lacks, and can choose the wrong order."], "values": {"filled_shells": {"Sc 3d": {"electrons_per_atom": 2.0, "centre_eV": -1.47, "lower_mark_eV": -3.7, "upper_mark_eV": -0.2}, "Mn 3d": {"electrons_per_atom": 5.6, "centre_eV": -2.13, "lower_mark_eV": -3.6, "upper_mark_eV": -0.7}, "Fe 3d": {"electrons_per_atom": 6.8, "centre_eV": -1.99, "lower_mark_eV": -3.7, "upper_mark_eV": -0.5}}, "states_at_the_fermi_level_per_eV_per_atom": 1.04, "mean_states_per_eV_per_atom_in_ranges_from_the_fermi_level": {"−1.5 to 0 eV": 1.59, "−0.3 to 0 eV": 1.37, "0 to 0.3 eV": 0.6, "0 to 1.5 eV": 0.49}, "shares_at_the_fermi_level_percent": {"Fe 3d": 52, "Sc 3d": 20, "Mn 3d": 11, "the rest": 17}, "states_at_the_fermi_level_per_eV_per_atom_of_its_element": {"Sc 3d": 0.85, "Mn 3d": 1.35, "Fe 3d": 0.81}}, "structure": {"cell": {"a": 4.944, "c": 24.25}, "sites": [["Sc", "3a", 0, 0, 0], ["Sc", "3a", 0, 0, 0.1272], ["Sc", "3a", 0, 0, 0.5056], ["Mn", "3a", 0, 0, 0.6284], ["Fe", "3a", 0, 0, 0.3149], ["Fe", "3a", 0, 0, 0.8151], ["Fe", "9b", 0.1675, 0.8325, 0.3974], ["Fe", "9b", 0.1663, 0.8337, 0.8992]], "relaxed_in": "r²SCAN", "starting_structure": "a calculated one from the Alexandria database"}, "ground_state": {"method": "r²SCAN", "program": "our DFT code", "energy_above_hull_meV_per_atom": 37, "magnetic_order": "ferrimagnetic"}, "notes_on_the_results": {"notes": ["Within 1.5 eV of the Fermi level the density of states, per eV and atom and averaged over about 0.1 eV, is highest (2.25) at −0.50 eV. Within 1.5 eV of the Fermi level it is lowest (0.24) at +0.35 eV."]}, "run_times": {"this_property": ["Our DFT code, r²SCAN single point with density of states (12 atoms, 9×9×9 k-mesh, 16×16×16 k-mesh for the density of states, spin-polarised): 3.7 min on 16 vCPUs (Intel Xeon)."]}}